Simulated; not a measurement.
{"formula": "WRh3", "space_group": "Pmmn", "property": "electric field gradients and quadrupole couplings", "method": {"name": "r²SCAN", "program": "dft", "known_error": "In our tests on 74 crystals, 83 quadrupole couplings of various elements lay typically 10% from the measured ones, and within 25% four times in five, though small ones can be far off."}, "notes": ["The gradients are for atoms at rest. Vzz is the tensor's principal value of largest size. A site's number counts its element's sites in the structure's order.", "Spin–orbit coupling is left out, which can move the gradients at and beside W. In our tests it moved some heavy elements' by next to nothing, and Bi's in Bi₂Se₃ by over half.", "We haven't compared a gradient at W with measurement, so the known error doesn't cover it."], "caution": "Some of these results are doubtful; see the notes after them.", "structure": {"origin_choice": 2, "cell": {"a": 4.32, "b": 5.474, "c": 4.761}, "sites": [["W", "2a", 0.25, 0.25, 0.1693], ["Rh", "2b", 0.25, 0.75, 0.163], ["Rh", "4e", 0.25, 0.004, 0.67]], "relaxed_in": "r²SCAN", "starting_structure": "a calculated one from the Alexandria database"}, "values": {"sites": {"W": {"Vzz_1e21_V_per_m2": 6.24, "asymmetry": 0.23}, "Rh1": {"Vzz_1e21_V_per_m2": 3.27, "asymmetry": 0.93, "Vzz_axis": "along b (towards a neighbouring W)"}, "Rh2": {"Vzz_1e21_V_per_m2": -1.9, "asymmetry": 0.7, "Vzz_axis": "along its bonds to Rh and W"}}}, "ground_state": {"method": "r²SCAN", "program": "dft", "energy_above_hull_meV_per_atom": 12, "magnetic_order": "none"}, "notes_on_the_results": {"notes": ["By Löwdin's projections, Rh1's d orbitals hold 8.22 electrons, and dxy + dx²−y² − (dxz + dyz)/2 − dz² is +0.03, with z along the axis of Vzz; Rh2's d orbitals hold 8.20 electrons, and dxy + dx²−y² − (dxz + dyz)/2 − dz² is −0.05, with z along the axis of Vzz. These counts move charge from anions to cations, so they compare only between sites with like neighbours, and to about 0.03 electron. A positive imbalance makes Vzz more positive, but uneven p orbitals, which aren't counted, often outweigh it.", "At W, a coarser mesh of k-points may change the gradient by up to a quarter, or by 0.04 × 10²¹ V/m² where it is small.", "Where the asymmetry is near 1, Vzz's sign and axis say little.", "The remaining notes are on the crystal's structure and ground state.", "The crystal lies 12 meV per atom above another structure of this formula, a measured one (COD 1523678) in space group P6_3/mmc."]}, "run_times": {"this_property": ["r²SCAN single point with electric field gradients, 2 runs (8 atoms): 20 s (1,728 k-points) and 29 s (3,432 k-points) on 16 vCPUs (Intel Xeon).", "r²SCAN single point (8 atoms, 784 k-points): 48 s on 4 vCPUs (Intel Xeon).", "Together these used 16 vCPU-minutes."]}}